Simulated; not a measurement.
{"formula": "HfTi2", "space_group": "P6/mmm", "property": "relaxed structure and formation energy", "method": {"name": "r²SCAN", "program": "dft", "known_error": "On alloys and other crystals with few anions or none in our tests, it missed measured formation enthalpies by 0.05 eV per atom and volumes by 1.5% on average. Its competing phases and elements may have used one too. Put on one zero, their energies agreed within 0.13 meV per atom in nine of ten, but about one magnetic run in fifty ended in another state."}, "notes": ["A learned potential took the relaxation's first steps, and DFT finished it. No distortion of lower symmetry was looked for, except any that an order of spins or orbitals brings, so the crystal may be unstable against one.", "The values with spin–orbit coupling rest on a further run, with no atom moved and the spins started along c. All the others leave it out.", "The hull is built from a list of measured and predicted phases of these elements, in the same method. Most of those were relaxed by a learned potential and then loosely by DFT, which in a few left the potential's cell as it was.", "In our tests the cohesive energies of 22 transition metals missed by 0.4 eV per atom on average, and a compound carries its elements' errors in proportion.", "The states at the Fermi level are averaged over about 0.1 eV.", "The formation energy is relative to hcp Hf and ω-Ti (lower in r²SCAN than its usual form).", "Our list of phases has no other structure of this formula, so none was compared."], "caution": "Some of these results are doubtful; see the notes after them.", "structure": {"cell": {"a": 4.738, "c": 2.954}, "sites": [["Hf", "1a", 0, 0, 0], ["Ti", "2d", "1/3", "2/3", 0.5]], "relaxed_in": "r²SCAN", "before_relaxation": {"source": "a calculated one, made by putting other elements into a structure from the Materials Project or the Crystallography Open Database and relaxing it with the learned potential PET-OMat", "space_group": "P6/mmm", "cell": {"a": 4.694, "c": 2.982}, "sites": [["Hf", "1a", 0, 0, 0], ["Ti", "2d", "1/3", "2/3", 0.5]]}}, "values": {"formation_energy_eV_per_atom": -0.017, "energy_above_hull_meV_per_atom": 0, "cohesive_energy_eV_per_atom": 5.26, "band_gap_eV": 0.0, "states_at_fermi_level_per_eV_per_atom": 0.57, "unenhanced_sommerfeld_coefficient_mJ_per_K2_per_mol_of_atoms": 1.35, "density_g_per_cm3": 7.93, "volume_Å3_per_atom": 19.14, "magnetic_order": "antiferromagnetic", "kind_of_order_is_decided_in_this_method": true, "net_moment_μB_per_formula_unit": 0.0, "formation_energy_with_spin_orbit_eV_per_atom": -0.021, "band_gap_with_spin_orbit_eV": 0.0, "states_at_fermi_level_with_spin_orbit_per_eV_per_atom": 0.57, "dimensions_of_bonding": 3, "is_polar": false, "nearest_neighbours_Å": {"Ti–Ti": 2.74, "Hf–Hf": 2.95}, "neighbours": {"Hf": "2 Hf at 2.95 Å and 12 Ti at 3.11 Å", "Ti": "5 Ti (3 at 2.74 and 2 at 2.95 Å) and 6 Hf at 3.11 Å"}, "lowest_mixture_of_other_formulas": [{"formula": "Ti", "share_of_atoms": 0.667}, {"formula": "Hf", "share_of_atoms": 0.333}], "energy_above_that_mixture_meV_per_atom": -17}, "notes_on_the_results": {"notes": ["The relaxed crystal is itself among the listed phases, one from OQMD.", "Only some starts reach its moments, and DFT often gives such a metal moments that the real one lacks, so this one's may not be real."]}, "run_times": {"relaxation_and_ground_state": ["r²SCAN single point, 16 runs: from 4 s (3 atoms, 1,053 k-points, light settings) to 27 s (6 atoms, 650 k-points, spin-polarised, light settings) on 4 vCPUs, summing to 2.8 min.", "r²SCAN relaxation, 3 runs (3 atoms, 5 steps): from 9 s (832 k-points) to 13 s (4,312 k-points) on 4 vCPUs (Intel Xeon), summing to 34 s.", "r²SCAN relaxation, 2 runs (3 atoms, spin-polarised): 13 s (832 k-points, 5 steps) and 19 s (4,312 k-points, 4 steps) on 16 vCPUs (AMD EPYC).", "r²SCAN single point with band energies (3 atoms, 4,312 k-points, bands at 296 k-points, spin-polarised): 36 s on 4 vCPUs (AMD EPYC 9R45).", "r²SCAN single point with density of states (3 atoms, 2,736 k-points, spin-polarised): 35 s on 4 vCPUs (Intel Xeon Platinum 8488C).", "r²SCAN+SOC single point with density of states (3 atoms, 2,736 k-points): 3.0 min on 4 vCPUs (Intel Xeon 6975P-C).", "Together these used 39 vCPU-minutes."]}}